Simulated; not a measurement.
{"formula": "Gd(C2O4)Cl·3H2O", "space_group": "P2_1/c", "property": "Bader charges", "method": {"name": "r²SCAN+rVV10, with Bader's analysis of the density", "program": "our DFT code", "known_error": "In our tests on over 100 crystals, our DFT code's and VASP's mean charges of an element differed by 0.01 e in the median, and by about 0.3 e at most, in perchlorates, where our DFT code's match a calculation with all the electrons."}, "notes": ["A Bader charge is not an oxidation state: in a salt it's usually smaller, and in an alloy it also counts how the atoms share the space.", "Our own script averages the atoms' charges, and gives any maximum of the density on a bond between two like atoms of a non-metal or metalloid to those atoms.", "The remaining notes are on the crystal's structure and ground state.", "The gap in r²SCAN+rVV10 is typically 20 to 30% too narrow, by our tests.", "r²SCAN+rVV10 can choose the wrong magnetic order, or give one to a crystal that really has none."], "caution": "The crystal's structure or ground state is in some doubt; see the notes after the results.", "structure": {"cell": {"a": 5.807, "b": 15.25, "c": 8.805, "beta": 114.96}, "sites": [["Gd", "4e", 0.193, 0.1072, 0.1726], ["H", "4e", 0.0412, 0.6139, 0.7016], ["H", "4e", 0.1141, 0.6307, 0.1141], ["H", "4e", 0.1607, 0.1646, 0.5013], ["H", "4e", 0.1882, 0.179, 0.8398], ["H", "4e", 0.2354, 0.7343, 0.3542], ["H", "4e", 0.2477, 0.7248, 0.5319], ["C", "4e", 0.3907, 0.5314, 0.4514], ["C", "4e", 0.4081, 0.5391, 0.964], ["O", "4e", 0.0595, 0.1332, 0.3976], ["O", "4e", 0.0799, 0.152, 0.8863], ["O", "4e", 0.1315, 0.721, 0.4134], ["O", "4e", 0.1973, 0.5256, 0.4811], ["O", "4e", 0.2416, 0.5306, 0.8159], ["O", "4e", 0.4195, 0.5825, 0.3506], ["O", "4e", 0.4381, 0.6039, 0.0567], ["Cl", "4e", 0.4386, 0.2267, 0.7244]], "relaxed_in": "r²SCAN+rVV10", "starting_structure": "a calculated one from the Materials Project"}, "values": {"mean_charges_e": {"Gd": 2.3, "H": 0.62, "C": 1.76, "O": -1.26, "Cl": -0.73}, "mean_basin_volumes_Å3": {"Gd": 14.0, "H": 2.0, "C": 5.2, "O": 15.3, "Cl": 29.9}}, "ground_state": {"method": "r²SCAN+rVV10", "program": "our DFT code", "energy_above_hull_meV_per_atom": 17, "magnetic_order": "ferromagnetic", "kind_of_order_is_decided_in_this_method": false}, "notes_on_the_results": {"notes": ["The basins leave out 2% of the cell, where the density is under 0.001 electrons per bohr³.", "The remaining notes are on the crystal's structure and ground state.", "The magnetic order is undecided, since the lowest states are too close to rank with confidence."]}, "run_times": {"this_property": ["Our DFT code, r²SCAN+rVV10 single point with Bader charges (68 atoms, 60 k-points, spin-polarised): 2.6 min on 16 vCPUs (AMD EPYC)."]}}